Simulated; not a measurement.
{"formula": "LiGaCl4", "space_group": "P2_1/c", "property": "relaxed structure and formation energy", "method": {"name": "r²SCAN", "program": "dft", "known_error": "On oxides and halides in our tests, it missed measured formation enthalpies by 0.07 eV per atom and volumes by 1% on average. Its competing phases and elements may have used any of our builds. Put on one zero, their energies agreed within 0.13 meV per atom in nine of ten, but about one magnetic run in fifty ended in another state."}, "notes": ["A learned potential took the relaxation's first steps, and DFT finished it. No distortion of lower symmetry was looked for, except any that an order of spins or orbitals brings, so the crystal may be unstable against one.", "The hull is built from a list of measured and predicted phases of these elements, in the same method. Most of those were relaxed by a learned potential and then loosely by DFT, which in a few left the potential's cell as it was.", "A label such as Cl1 counts that element's sites, in the structure's order.", "The formation energy is relative to bcc Li, α-Ga and Cl₂ molecules.", "The gap of a halide in r²SCAN is typically 25 to 35% too narrow, by our tests."], "structure": {"cell": {"a": 7.026, "b": 6.546, "c": 12.919, "beta": 92.95}, "sites": [["Li", "4e", 0.1488, 0.019, 0.3683], ["Ga", "4e", 0.2987, 0.1734, 0.6021], ["Cl", "4e", 0.0699, 0.1894, 0.1903], ["Cl", "4e", 0.1871, 0.6358, 0.0674], ["Cl", "4e", 0.3096, 0.1819, 0.9509], ["Cl", "4e", 0.432, 0.6767, 0.8086]], "relaxed_in": "r²SCAN", "before_relaxation": {"source": "a calculated one from the Materials Project", "space_group": "P2_1/c", "cell": {"a": 7.002, "b": 6.552, "c": 12.858, "beta": 92.86}, "sites": [["Li", "4e", 0.1492, 0.0207, 0.3676], ["Ga", "4e", 0.2986, 0.1733, 0.602], ["Cl", "4e", 0.0697, 0.1867, 0.1903], ["Cl", "4e", 0.1855, 0.635, 0.0674], ["Cl", "4e", 0.311, 0.1826, 0.9501], ["Cl", "4e", 0.4313, 0.6756, 0.8081]]}}, "values": {"formation_energy_eV_per_atom": -1.611, "energy_above_hull_meV_per_atom": 0, "cohesive_energy_eV_per_atom": 3.21, "band_gap_eV": 5.19, "gap_is_direct": true, "least_direct_gap_eV": 5.19, "density_g_per_cm3": 2.45, "volume_Å3_per_atom": 24.72, "magnetic_order": "none", "dimensions_of_bonding": 3, "is_polar": false, "nearest_neighbours_Å": {"Ga–Cl": 2.16, "Li–Cl": 2.47}, "neighbours": {"Li": "6 Cl at 2.47 to 2.76 Å [LiCl₆ octahedron, uneven bonds, angles 79 to 101°]", "Ga": "4 Cl (1 at 2.16, 1 at 2.18 and 2 at 2.21 Å) [GaCl₄ tetrahedron, angles 103 to 114°]", "Cl1": "1 Ga at 2.21 Å and 2 Li at 2.59 and 2.73 Å", "Cl2": "1 Ga at 2.21 Å and 2 Li at 2.65 and 2.76 Å", "Cl3": "1 Ga at 2.18 Å and 1 Li at 2.47 Å", "Cl4": "1 Ga at 2.16 Å and 1 Li at 2.52 Å"}, "shortest_distances_of_other_pairs_Å": {"Li–Ga": 3.31}, "lowest_mixture_of_other_formulas": [{"formula": "GaCl3", "space_group": "C2/m", "share_of_atoms": 0.667, "formation_energy_eV_per_atom": -1.317, "structure_is_from": "the Materials Project"}, {"formula": "LiCl", "space_group": "Fm-3m", "share_of_atoms": 0.333, "formation_energy_eV_per_atom": -2.071, "structure_is_from": "the Materials Project"}], "energy_above_that_mixture_meV_per_atom": -43}, "measured": ["The measured activation energy for migration of its Li atoms is 0.479 eV, as the activation energy of local diffusion, from 100 to 400 K, by muon-spin spectroscopy, on a powder (Flores-González et al., Chemical Science, 2025)."], "notes_on_the_results": {"notes": ["Through its 6 Cl, Li shares edges with 1 Li and 2 Ga, and corners with 2 Li (Li–Cl–Li 133°) and 2 Ga. Through its 4 Cl, Ga shares edges with 2 Li, and corners with 2 Li.", "Another structure of this formula, one from OQMD in space group I-4, lies 2 meV per atom below the crystal, which counts as a tie, and its volume is about 10% larger.", "No moments survive from a start with parallel spins.", "The band gap is direct, at Γ."]}, "run_times": {"relaxation_and_ground_state": ["r²SCAN single point, 2 runs (24 atoms): 7 s (18 k-points, spin-polarised) and 10 s (64 k-points) on 16 vCPUs (AMD EPYC).", "r²SCAN relaxation (24 atoms, 18 k-points, 5 steps): 8 s on 16 vCPUs (AMD EPYC).", "r²SCAN single point with band energies (24 atoms, 18 k-points, bands at 57 k-points): 15 s on 16 vCPUs (AMD EPYC).", "r²SCAN single point with band energies (24 atoms, 18 k-points, bands at 5 k-points): 14 s on 4 vCPUs (AMD EPYC).", "Together these used 12 vCPU-minutes."]}}